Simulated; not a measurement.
{"formula": "Na3Ca3AlP4", "space_group": "P6_3mc", "property": "large polarons", "method": {"name": "r²SCAN, by Fröhlich's model and Feynman's solution of it, from the band masses, the Born charges and the vibrations at Γ", "program": "dft", "known_error": "In our tests on six simple semiconductors and halides, the electrons' coupling lay within 20% of the value that follows from measurements in five (listed by Devreese, arXiv:cond-mat/0004497) and was half of it in CuCl (whose measured phonon we took from memory), and holes, edges of d or f bands and compounds of Pb, Bi or Po weren't tested."}, "notes": ["Masses are in electron masses, at the polar phonons' energy from each band edge, and α is the Fröhlich coupling. The model leaves out short-range forces, which can trap a carrier whatever its α.", "The remaining notes are on the crystal's structure and ground state.", "The gap in r²SCAN is typically 20 to 30% too narrow, by our tests."], "values": {"electron_frohlich_coupling": 1.1, "electron_polaron_binding_meV": 40, "electron_polaron_mass_m_e": 0.54, "hole_frohlich_coupling": 1.32, "hole_polaron_binding_meV": 48, "hole_polaron_mass_m_e": 0.69, "mean_longitudinal_polar_phonon_meV": 36}, "structure": {"cell": {"a": 9.158, "c": 7.025}, "sites": [["Na", "6c", 0.1357, 0.8643, 0], ["Ca", "6c", 0.474, 0.526, 0.3301], ["Al", "2b", "1/3", "2/3", 0.7096], ["P", "2b", "1/3", "2/3", 0.0546], ["P", "6c", 0.1919, 0.8081, 0.603]], "relaxed_in": "r²SCAN", "starting_structure": "a measured one from the Crystallography Open Database"}, "ground_state": {"method": "r²SCAN", "program": "dft", "energy_above_hull_meV_per_atom": 0, "magnetic_order": "none"}, "notes_on_the_results": {"notes": ["ε∞ is 6.35 and ε₀ is 13.7, and 1/ε∞ − 1/ε₀, as a mean over directions, is 0.0845. The longitudinal polar modes that screen most lie between 28 and 53 meV.", "Electrons, at Γ: the conductivity mass is 0.44, and α uses ⟨√m⟩² = 0.44. Summed over the polar modes, α is 1.10, and with a mean phonon of 36 meV the length √(ħ/2mω) is 15.5 Å. The polaron is bound by 40.2 meV, and its mass is 0.54.", "Holes, at Γ: the conductivity mass is 0.50, and α uses ⟨√m⟩² = 0.63. Summed over the polar modes, α is 1.32, and with a mean phonon of 36 meV the length √(ħ/2mω) is 13.1 Å. The polaron is bound by 48.0 meV, and its mass is 0.69. With the band's anisotropy, the coupling is taken to add to the polaron's mass as α = 1.76 would in a round band. By direction and band, the masses run from about 0.20 to 1.3 or more, so one mass stands for them only roughly."]}, "run_times": {"this_property": ["r²SCAN DFPT Γ-point phonons, permittivity and Born charges with their ground state (22 atoms, 36 k-points, further k-points of its own for the field's response): 7 s on one H100 GPU.", "r²SCAN single point with band energies (22 atoms, 36 k-points, bands at 42 k-points): 18 s on 16 vCPUs (AMD EPYC).", "Together these used 4.8 vCPU-minutes and 7 s of an H100."]}}